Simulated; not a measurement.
{"formula": "AlVO4", "space_group": "C2/m", "property": "Seebeck coefficient against doping and temperature", "of": {"carriers": "electrons"}, "method": {"name": "Boltzmann equation at a constant relaxation time, on HSE06's bands with spin–orbit coupling, as our own script fitted them to its levels and r²SCAN's", "program": "The DFT code and BoltzTraP2 26.3.1", "known_error": "In our only tests with gaps over 1 eV in r²SCAN, on three oxides and TiCoSb, whose gaps reach 2.2 eV, it fell short of all 14 measured coefficients, typically by a third."}, "notes": ["BoltzTraP2 interpolated the bands from 350 k-points that symmetry leaves distinct, and misses further points near the edges by about 3 meV.", "Each mass is that of one parabolic band with as many electrons and the same conductivity or Seebeck coefficient.", "While one sign of carrier conducts, the coefficient depends on how the relaxation time changes with energy, and not on its length. The second set of values has scattering in proportion to the density of states, which in doped crystals missed measurements by more, nearly always falling short, and sometimes had the wrong sign.", "Doping only moves the Fermi level in the static crystal's bands, which is crude at 10²¹ per cm³. Phonon drag and polarons are left out, and whether the crystal can be so doped or so heated isn't calculated.", "The remaining notes are on the crystal's structure and ground state.", "In our tests on thirteen oxides of pentavalent V, the gap in r²SCAN was from 13% narrower than the measured one to 30% wider, and more often wider."], "caution": "Some of these results are doubtful; see the notes after them.", "structure": {"cell": {"a": 11.665, "b": 3.601, "c": 6.372, "beta": 107.87}, "sites": [["Al", "4i", 0.2053, 0, 0.3179], ["V", "4i", 0.1012, 0, 0.7386], ["O", "4i", 0.0515, 0, 0.3465], ["O", "4i", 0.1405, 0, 0.0088], ["O", "4i", 0.2616, 0, 0.6476], ["O", "4i", 0.3667, 0, 0.3027]], "relaxed_in": "r²SCAN", "starting_structure": "a calculated one from the Alexandria database"}, "values": {"net_doping_per_cm3": [1e+18, 1e+19, 1e+20, 1e+21], "seebeck_coefficient_microvolt_per_K": {"300 K": [-807, -609, -411, -216], "600 K": [-863, -664, -466, -267], "900 K": [-882, -684, -485, -285]}, "seebeck_coefficient_with_scattering_by_density_of_states_microvolt_per_K": {"300 K": [-794, -596, -399, -220], "600 K": [-884, -686, -488, -291], "900 K": [-893, -695, -496, -295]}, "seebeck_coefficient_by_axis_microvolt_per_K": {"best conducting": {"300 K": [-815, -617, -419, -224], "600 K": [-868, -670, -471, -272], "900 K": [-885, -687, -488, -288]}, "second": {"300 K": [-762, -564, -366, -169], "600 K": [-814, -615, -417, -218], "900 K": [-847, -649, -450, -253]}, "third": {"300 K": [-767, -569, -370, -172], "600 K": [-825, -627, -428, -230], "900 K": [-862, -664, -465, -266]}}, "conductivity_over_relaxation_time_1e18_per_ohm_m_s": {"300 K": [0.0089, 0.089, 0.89, 8.6], "600 K": [0.0079, 0.079, 0.79, 7.8], "900 K": [0.0073, 0.073, 0.73, 7.2]}, "conductivity_over_relaxation_time_by_axis_1e18_per_ohm_m_s": {"best conducting": {"300 K": [0.023, 0.23, 2.3, 22], "600 K": [0.021, 0.21, 2.1, 21], "900 K": [0.02, 0.2, 2.0, 20]}, "second": {"300 K": [0.0029, 0.029, 0.29, 2.5], "600 K": [0.0018, 0.018, 0.17, 1.6], "900 K": [0.0013, 0.013, 0.13, 1.2]}, "third": {"300 K": [0.0011, 0.011, 0.11, 0.95], "600 K": [0.00068, 0.0068, 0.068, 0.63], "900 K": [0.00055, 0.0055, 0.054, 0.52]}}, "fermi_level_above_the_conduction_band_bottom_eV": {"300 K": [-0.18, -0.12, -0.06, 0.0], "600 K": [-0.41, -0.29, -0.17, -0.05], "900 K": [-0.65, -0.48, -0.3, -0.11]}, "conductivity_mass_in_electron_masses": {"300 K": [3.1, 3.2, 3.2, 3.3], "600 K": [3.5, 3.5, 3.6, 3.6], "900 K": [3.9, 3.9, 3.9, 3.9]}, "seebeck_mass_in_electron_masses": {"300 K": [11, 11, 11, 11], "600 K": [8.7, 8.7, 8.7, 8.4], "900 K": [6.8, 6.8, 6.7, 6.5]}, "highest_power_factor_over_relaxation_time_1e10_W_per_m_K2_s": {"300 K": 41, "600 K": 56, "900 K": 58}, "doping_at_that_power_factor_per_cm3": {"300 K": 1e+21, "600 K": 1e+21, "900 K": 1e+21}, "seebeck_coefficient_at_that_power_factor_microvolt_per_K": {"300 K": -216, "600 K": -267, "900 K": -285}, "gap_of_these_bands_eV": 3.87}, "ground_state": {"method": "r²SCAN", "program": "dft", "energy_above_hull_meV_per_atom": 11, "magnetic_order": "none"}, "notes_on_the_results": {"notes": ["The bands are r²SCAN's, corrected by a fit to HSE06's own levels at 58 k-points. Near the edges the fit misses a point that is left out of it by about 3 meV, on average.", "The bands have a gap of 3.87 eV, against a gap of 2.74 eV in r²SCAN with spin–orbit coupling.", "Within 0.3 eV of their bottom, the conduction bands have minima at the zone-boundary point k = (1, 0, 0) (one valley), at a point near k = (1.01, 0.36, −0.1) (2 valleys), at a point near k = (1, 0.39, −0.5) (2 valleys, 0.18 eV higher) and at the zone-boundary point k = (1, 0, −0.5) (one valley, 0.28 eV higher). Here k is in the reciprocal axes of the conventional cell. Valleys with a barrier of under 15 meV between them count as one.", "The values without an axis are for grains of all orientations side by side. In so low a symmetry the axes are the conductivity's principal ones, which are found anew at each doping and temperature. It can conduct under 5% as well along the third as it does at best, so the coefficient there is of little use.", "The highest power factor is sought among the dopings of 10¹⁷ to 10²¹ per cm³ that give the coefficient the carriers' own sign, and leave the Fermi level within 0.5 eV of the gap. At 300, 600 and 900 K it is still rising at one of those limits.", "The remaining notes are on the crystal's structure and ground state.", "The crystal lies 11 meV per atom above another structure of this formula, one from the Materials Project in space group P-1."]}, "run_times": {"this_property": ["r²SCAN+SOC single point with band energies, 5 runs (12 atoms, 80 k-points): from 8 s (bands at 13 k-points) to 21 s (bands at 150 k-points) on 16 vCPUs (AMD EPYC), summing to 71 s.", "Gaussian-process model of a hybrid's correction to the bands, 3 runs: 3 s each on 4 vCPUs (AMD EPYC), summing to 9 s.", "HSE06+SOC single point with band energies, 2 runs (12 atoms, 36 k-points, light settings): 56 s (bands at 25 k-points) and 56 s (bands at 20 k-points) on 16 vCPUs (AMD EPYC).", "BoltzTraP2, band interpolation and Boltzmann transport (12 atoms, 12 bands, 350 irreducible k-points): 9 s on 4 vCPUs (AMD EPYC).", "BoltzTraP2, band interpolation and search for valleys (12 atoms, 12 bands, 350 irreducible k-points): 4 s on 4 vCPUs (AMD EPYC).", "Together these used 50 vCPU-minutes."]}}